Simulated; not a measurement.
{"formula": "K3CrRh2Se6", "space_group": "C2/m", "property": "magnetic ground state among collinear orders", "method": {"name": "r²SCAN", "program": "dft", "known_error": "On insulators without a U in our tests, it told rightly whether a magnet has a net moment or is an antiferromagnet in 124 of 135, missed measured ordered moments by 0.4 μB on average, and gave an order to 9 of 22 that really have none. Its competing phases and elements may have used any of our builds. Put on one zero, their energies agreed within 0.13 meV per atom in nine of ten, but about one magnetic run in fifty ended in another state."}, "notes": ["The moments are spins alone, and a site's is that within a sphere whose radius is about 0.4 of its atom's shortest bond.", "A label such as Se1 counts that element's sites, in the structure's order.", "The nearest spins form triangles, whose three spins can't all be opposed. So a non-collinear order, which this search leaves out, may be lower."], "caution": "Some of these results are doubtful; see the notes after them.", "structure": {"cell": {"a": 6.642, "b": 11.507, "c": 7.579, "beta": 107}, "sites": [["K", "2a", 0, 0, 0], ["K", "4g", 0, 0.3339, 0], ["Cr", "2d", 0, 0.5, 0.5], ["Rh", "4h", 0, 0.1667, 0.5], ["Se", "4i", 0.2211, 0, 0.6748], ["Se", "8j", 0.2269, 0.3314, 0.6749]], "relaxed_in": "r²SCAN", "starting_structure": "a calculated one from the Alexandria database"}, "values": {"magnetic_order": "antiferromagnetic", "kind_of_order_is_decided_in_this_method": true, "net_moment_μB_per_formula_unit": 0.0, "site_moments_μB": {"Cr": [2.93, -2.93], "Se1": [0.04, -0.04], "Se2": [0.04, -0.04]}, "list_of_orders": [{"order": "the ground state's order (spins opposed in 2/3 of the Cr–Cr pairs at 6.64 Å and none at 7.58 Å)", "energy_meV_per_magnetic_atom": -1.9}, {"order": "spins opposed in 2/3 of the Cr–Cr pairs at 6.64 Å and all at 7.58 Å", "energy_meV_per_magnetic_atom": -1.8}, {"order": "parallel spins", "energy_meV_per_magnetic_atom": 0}, {"order": "spins opposed in none of the Cr–Cr pairs at 6.64 Å and all at 7.58 Å", "energy_meV_per_magnetic_atom": 0.0}]}, "ground_state": {"method": "r²SCAN", "program": "dft", "energy_above_hull_meV_per_atom": 12}, "notes_on_the_results": {"notes": ["By their coarse meshes of k-points, the list's energies can be several meV off.", "Spins are opposed in 2/3 of the Cr–Cr pairs at 6.64 Å and in none at 7.58 Å. The spins form alternating (110) layers, 5.6 Å apart. With its spins parallel, the net moment is 3.00 μB per formula unit, which counts the spin outside the spheres too.", "This is the lowest state found from seven collinear starts. The list's distances and energies, per Cr, are from rougher runs with fewer k-points, on the structure relaxed from parallel spins. With the full k-points, and relaxed only where that promised a gain, this state lies 1.9 meV per Cr below parallel spins. Relaxing this order promised next to no gain, so its structure is the one to which the parallel start relaxed. The list leaves out the state without moments, which lies at +2698.", "Without a U, the gap in r²SCAN of a compound with moments on an open d shell can be several times too narrow."]}}